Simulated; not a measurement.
{"formula": "Co", "space_group": "P6_3/mmc", "property": "relaxed structure and formation energy", "method": {"name": "r²SCAN", "program": "dft", "known_error": "On elements in our tests, it missed measured volumes by 1.5% on average."}, "notes": ["A learned potential took the relaxation's first steps, and DFT finished it. No distortion of lower symmetry was looked for, except any that an order of spins or orbitals brings, so the crystal may be unstable against one.", "The hull is built from a list of measured and predicted phases of these elements, in the same method. Most of those were relaxed by a learned potential and then loosely by DFT, which in a few left the potential's cell as it was.", "In our tests the cohesive energies of 22 transition metals missed by 0.4 eV per atom on average, and a compound carries its elements' errors in proportion.", "The states at the Fermi level are averaged over about 0.1 eV.", "A real form can lie above another if it is made at high pressure or temperature. DFT can also misrank two forms, as r²SCAN puts rutile above anatase, and hcp Co above bcc.", "The relaxed crystal is itself among the listed phases, one from the Materials Project.", "r²SCAN can give a metal moments that are too large, or that the real one lacks, and can choose the wrong order."], "structure": {"cell": {"a": 2.471, "c": 4.018}, "sites": [["Co", "2c", "1/3", "2/3", 0.25]], "relaxed_in": "r²SCAN", "before_relaxation": {"source": "a measured one from the Crystallography Open Database", "space_group": "P6_3/mmc", "cell": {"a": 2.507, "c": 4.07}, "sites": [["Co", "2c", "1/3", "2/3", 0.25]]}}, "values": {"formation_energy_eV_per_atom": 0.028, "energy_above_hull_meV_per_atom": 34, "cohesive_energy_eV_per_atom": 4.7, "band_gap_eV": 0.0, "states_at_fermi_level_per_eV_per_atom": 0.79, "unenhanced_sommerfeld_coefficient_mJ_per_K2_per_mol_of_atoms": 1.85, "density_g_per_cm3": 9.21, "volume_Å3_per_atom": 10.62, "magnetic_order": "ferromagnetic", "kind_of_order_is_decided_in_this_method": true, "net_moment_μB_per_formula_unit": 1.75, "dimensions_of_bonding": 3, "is_polar": false, "nearest_neighbours_Å": {"Co–Co": 2.46}, "neighbours": {"Co": "12 Co (6 at 2.46 and 6 at 2.47 Å) [anticuboctahedron]"}}, "measured": ["Measured at an unlisted temperature: a = 2.507 Å and c = 4.070 Å (Taylor and Floyd, Acta Crystallographica, 1950; COD 9010967). The relaxed volume is 4.1% smaller.", "The measured magnetic order is ferromagnetic (quoted by Roman et al., arXiv:0905.0152, 2009).", "The measured net moment is 1.71 μB per formula unit, at 80 to 200 K (quoted by Antonov et al., Journal of Alloys and Compounds, 2022).", "The measured direction of the moments is along c (quoted by Aas et al., arXiv:1304.1353, 2013).", "The measured positron lifetime in the perfect crystal is 118 ps, the lowest of the measured bulk lifetimes (quoted by Kuriplach and Barbiellini, arXiv:1407.4154, 2014).", "The measured bulk modulus is 190 GPa, at room temperature, from the elastic constants (assessed by Steinle-Neumann et al., arXiv:cond-mat/9904431, 1999).", "The measured isotropic shear modulus is 76.8 GPa, at room temperature, from single-crystal elastic constants (assessed by Tromans, International Journal of Research and Reviews in Applied Sciences, 2011). In a magnet, the spins and their domains can soften a measured modulus.", "The measured isotropic Young's modulus is 202.7 GPa, at room temperature, from single-crystal elastic constants (assessed by Tromans, International Journal of Research and Reviews in Applied Sciences, 2011). In a magnet, the spins and their domains can soften a measured modulus.", "The measured isotropic Poisson's ratio is 0.32, at room temperature, from single-crystal elastic constants (assessed by Tromans, International Journal of Research and Reviews in Applied Sciences, 2011).", "The measured longitudinal speed of sound is 5.73 km/s (quoted by Marsh, LASL Shock Hugoniot Data, 1980).", "The measured transverse speed of sound is 3.04 km/s (quoted by Marsh, LASL Shock Hugoniot Data, 1980).", "The measured Debye temperature is 445 K, in the low-temperature limit (quoted by Chen and Sundman, Acta Materialia, 2001).", "The measured heat capacity is 24.8 J/(K·mol of atoms), at 298 K, from a thermochemical table (quoted by the CRC Handbook of Chemistry and Physics, 2000).", "The measured standard entropy is 30 J/(K·mol of atoms), at 298.15 K (quoted by the CRC Handbook of Chemistry and Physics, 2000).", "The measured linear thermal expansion is 13 × 10⁻⁶/K, at 298 K (quoted by Wikipedia).", "The measured Grüneisen parameter is 2, from expansion, compressibility and heat capacity (assessed by Murali et al., arXiv:1504.03537, 2015).", "The measured resistivity is 6 μΩ cm, at 300 K, on a well-annealed bulk sample (quoted by Bakonyi et al., arXiv:1611.02432, 2016).", "The measured Sommerfeld coefficient is 4.38 mJ/K² per mole of formula units, from the low-temperature heat capacity (quoted on the web site physics.rutgers.edu).", "The measured work function is 5 ± 0.1 eV, at room temperature, by photoelectric yield, on a polycrystalline film (Eastman, Physical Review B, 1970).", "The measured work function is 5.1 ± 0.1 eV, on the (0001) face, at room temperature, by photoemission, on a single crystal (Greuter et al., Physical Review B, 1983).", "The measured quadrupole coupling of its Co atoms is 2.9 MHz, for ⁵⁹Co, at 4.2 K, by nuclear magnetic resonance, on a polycrystal (quoted by Vianden, in a table of electric field gradients in metals).", "The measured binding energy of the core level of its Co atoms is 778.3 eV, for the 2p3/2 line, counted from the Fermi level, by x-ray photoemission, on a sputtered and annealed pure metal (Kasatikov et al., arXiv:2009.11398, 2020).", "The measured elastic constants are C₁₁ = 307.1 GPa, C₁₂ = 165 GPa, C₁₃ = 102.7 GPa, C₃₃ = 358.1 GPa and C₄₄ = 75.5 GPa, at room temperature, on a single crystal (quoted by Yousefpour and Bhattacharya, arXiv:2612.09144, 2026). In a magnet, the spins and their domains can soften a measured modulus.", "The measured elastic constant C₆₆ is 71 GPa, at room temperature, from C11 and C12 (assessed by Steinle-Neumann et al., arXiv:cond-mat/9904431, 1999). In a magnet, the spins and their domains can soften a measured modulus.", "A real order can be non-collinear, or repeat over a longer distance than any of the few arrangements that are calculated.", "A measured moment includes the orbital part, which a calculation without spin–orbit coupling leaves out.", "Measured: Sommerfeld coefficient 4.74 mJ/(K²·mol of atoms) (low-temperature calorimetry).", "Measured: Sommerfeld coefficient 4.73 mJ/(K²·mol of atoms) (low-temperature specific heat).", "Measured: cohesive energy 4.39 eV per atom (hcp).", "Measured: cohesive energy 4.4 eV per atom (sublimation energy).", "Measured: cohesive energy 4.39 eV per atom (0 K).", "Measured: density 8.8 g/cm³ (hcp, 298 K).", "Measured: density 8.9 g/cm³ (hexagonal, 298 K).", "Measured: density 8.9 g/cm³ (α, hcp, 293 K).", "Measured on Co (face-centered cubic, Fm-3m): formation enthalpy 0.11 kcal/mol (298 K, relative to hexagonal Co).", "Measured on Co (β, fcc, Fm-3m): formation enthalpy 0.11 kcal/mol (298 K, relative to hexagonal α-Co).", "Measured: saturation moment per atom 1.72 μB (bulk).", "Measured: saturation moment per atom 1.7 μB (bulk).", "Measured: saturation moment per atom 1.72 μB (extrapolated to 0 K).", "Measured: volume 11.08 Å³/atom (diffraction).", "Measured: volume 11.07 Å³/atom (diffraction)."], "notes_on_the_results": {"notes": ["The formation energy is relative to ferromagnetic fcc Co (lower in r²SCAN than its usual form).", "The crystal lies 34 meV per atom above another structure of this formula, one from the Materials Project in space group Im-3m. That structure has a formation energy of −0.006 eV per atom and 11.0 Å³ per atom, and is listed with 1 atom in its primitive cell. On its own mesh of k-points, that structure's gap is zero in r²SCAN (a full calculation may find another magnetic order)."]}, "run_times": {"relaxation_and_ground_state": ["r²SCAN single point, 11 runs: from 2 s (2 atoms, 3,179 k-points, light settings) to 27 s (4 atoms, 1,650 k-points, spin-polarised, light settings) on 4 vCPUs (Intel Xeon), summing to 1.7 min.", "r²SCAN single point, 3 runs (spin-polarised, light settings): from 9 s (4 atoms, 1,944 k-points) to 17 s (8 atoms, 1,100 k-points) on 16 vCPUs (Intel Xeon), summing to 41 s.", "r²SCAN relaxation, 2 runs (spin-polarised): 42 s (4 atoms, 1,125 k-points, 8 steps) and 43 s (2 atoms, 5,200 k-points, 6 steps) on 4 vCPUs (Intel Xeon).", "r²SCAN relaxation, 2 runs (spin-polarised, 7 steps): 47 s (4 atoms, 5,832 k-points) and 2.0 min (2 atoms, 12,393 k-points) on 16 vCPUs (Intel Xeon).", "r²SCAN single point with band energies (2 atoms, 12,393 k-points, bands at 638 k-points, spin-polarised): 35 s on 4 vCPUs (Intel Xeon).", "Together these used 71 vCPU-minutes."]}}